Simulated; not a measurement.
{"formula": "Ca2Lu2Sn2O", "space_group": "I4/mmm", "property": "Mössbauer parameters", "of": {"nucleus": "119Sn"}, "method": {"name": "r²SCAN", "program": "dft", "known_error": "In our tests its isomer shifts missed 27 measured ones by 0.12 mm/s on average, and its splittings were typically a quarter off, and too large for tin(II)."}, "notes": ["The parameters are for atoms at rest. Velocities are for the γ ray of 23.87 keV. The splitting has the sign of eQVzz, for the excited level's tabulated quadrupole moment Q of −132 mb (Stone, IAEA, INDC(NDS)-0833, 2021).", "The isomer shift is against CaSnO₃ or SnO₂, from the density at the nucleus by a straight line that is fitted to the measured shifts of 27 sites. How well it ranks similar crystals hasn't been tested.", "Spin–orbit coupling is left out, which can move the gradients at and beside Lu and Sn. In our tests it moved some heavy elements' by next to nothing, and Bi's in Bi₂Se₃ by over half."], "caution": "The crystal's structure or ground state is in some doubt; see the notes after the results.", "values": {"sites": {"Sn": {"isomer_shift_mm_per_s": 1.74, "quadrupole_splitting_mm_per_s": 0.23, "Vzz_1e21_V_per_m2": -2.79, "asymmetry": 0, "Vzz_axis": "along c (towards a neighbouring Ca)"}}}, "structure": {"cell": {"a": 4.595, "c": 16.516}, "sites": [["Ca", "4e", 0, 0, 0.1709], ["Lu", "4c", 0, 0.5, 0], ["Sn", "4e", 0, 0, 0.3694], ["O", "2a", 0, 0, 0]], "relaxed_in": "r²SCAN", "starting_structure": "a guess, made by putting other elements into another crystal's structure, and relaxing or resizing it with learned potentials"}, "ground_state": {"method": "r²SCAN", "program": "dft", "energy_above_hull_meV_per_atom": 0, "magnetic_order": "none"}, "notes_on_the_results": {"notes": ["By Löwdin's projections, Sn's valence shell holds 1.37 s and 3.51 p electrons, of which the p orbital along the axis of Vzz holds 1.20 electrons, and the two across it 1.15 each on average. These counts move charge from anions to cations, so they compare only between sites with like neighbours, and to about 0.03 electron. In our tests an imbalance of under 0.2 electron followed the gradient poorly. In a few test crystals an s electron was worth about +3.6 mm/s of shift, and a p electron −0.4.", "The remaining notes are on the crystal's structure and ground state.", "The ground state's bands, in r²SCAN, touch or overlap only slightly, and that functional can close a real gap."]}, "run_times": {"this_property": ["r²SCAN single point with electric field gradients (7 atoms, 2,352 k-points): 15 s on 16 vCPUs (Intel Xeon).", "r²SCAN single point with electric field gradients (7 atoms, 1,125 k-points): 33 s on 4 vCPUs (Intel Xeon).", "r²SCAN single point (7 atoms, 512 k-points): 38 s on 4 vCPUs (Intel Xeon).", "Together these used 8.7 vCPU-minutes."]}}